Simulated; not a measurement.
{"material": "amorphous Ti₀.₈Sc₀.₂O₁.₉ on GaN", "family": "amorphous insulators on GaN and silicon carbide", "design": {"channel": "GaN", "host": "Ti", "guest": "Sc", "share": 0.2, "nitrogen": 0}, "what": "band alignment of amorphous Ti₀.₈Sc₀.₂O₁.₉ on GaN(0001)", "method": "The line-up is the mean of 10 stacks in r²SCAN, and the insulator's edges are the median of 6 vibrating cells in dielectric-dependent PBE0. All were quenched with the learned potential PET-MAD. The channel's edges are HSE06's, with spin–orbit coupling. The code is our DFT code, but for the channel's lattice and spin–orbit shift and the permittivity, which are VASP's. The interfaces are abrupt, with no interlayer. A stack has a gap if r²SCAN gives it over 0.3 eV at its one k-point. The others are averaged in, and the barriers are unsound if they are the majority. VASP is version 6.6.1, in our patched build r9 for the channel, and our patched build r10 for the permittivity. Stacks and cells of the glass are tested by their structures, with limits of our own, and those that fail are left out of the means. A stack fails if no chain of bonds leads through its insulator, if it holds a molecule of N₂, or if it partly crystallised. A cell of the glass fails for either of the last two reasons, and also counts as partly crystallised if neighbouring cations' bond-order vectors q₆ overlap by over 0.5 on average. One with a bond between two anions is also run in r²SCAN on 2×2×2 k-points, and fails unless it has a gap of at least 0.5 eV there. Any that fail several tests are counted under only one. The method's own check against measurements was made without these tests. In 5 of the 6 cells of the glass that count, the conduction edge passes over a different number of empty levels in the snapshot than at rest, so its shift with the vibrations is partly a change of level. PET-MAD gives forces in two ways, as the gradient of its energy and by a quicker direct prediction, which needn't agree with it. The glass alone was quenched with the gradient. The stacks, and the glasses in the method's own check against measurements, were quenched with the direct forces. On average, the middles of the stacks' films are 91% as dense as the glass. The optical permittivity is from r²SCAN in VASP.", "check_against_measurements": {"summary": "Barriers for holes were compared with 18 photoemission values from three groups, mostly of simple oxides on GaN. A change of insulator within one group's values was 0.63 eV off, against 1.03 eV for predicting no change, but among the metal oxides alone it was hardly better than predicting no change. Barriers for electrons failed the same check (1.6 eV off, no better than no change), and oxynitrides, the interface's own dipole and the other properties are unchecked.", "properties": {"barrier for holes": {"bar": "missed, with an error in a change of 0.63 eV, where 0.5 was allowed and predicting no change gives 1.03", "least_change_taken_as_resolved": "0.65 eV"}}, "failed": {"barrier for electrons": "an error in a change of 1.63 eV, against a bar of 0.50 and 1.60 for predicting no change"}}, "known_limit": "Against 12 measured cases on GaN and SiC, ten of this method's conduction edges were within about 0.8 eV, as often high as low. MgO's was about 3 eV too low, and that of an oxide of Al and Ti 1.5 eV too high. So a change in the barrier for electrons between insulators was no better than predicting none.", "caveats": ["By our own rule, a cell is partly crystallised if its cations' strongest Bragg peak is over half a perfect crystal's. Glassy ones have 0.15 to 0.4 of it, and some lie between.", "The hybrid's gaps of these glasses can miss those of real films by about 2 eV either way. Silica's is 9.9 eV against a measured 8.9 (Afanas'ev and Stesmans, 2000), and MgO's barriers on GaN are 2.3 eV for holes and 0.1 for electrons, against a measured 1.2 and 2.8 (Supardan and colleagues, 2019)."], "against_photoemission": "This very pair wasn't compared. In the check's TiO₂ on GaN, the insulator's conduction edge over the channel's valence edge is 0.53 eV above one group's measured value, and the barrier for holes is 0.34 eV above one group's measured value. This design may miss by another amount.", "percent_of_stacks_with_a_gap": 100.0, "channel_gap_ev": 3.154, "values": {"electron_barrier_ev": 0.721, "hole_barrier_ev": 0.977, "insulator_gap_ev": 4.852, "density_g_cm3": 3.449, "optical_permittivity": 4.668}, "standard_errors_of_sampling": {"electron_barrier_ev": 0.066, "hole_barrier_ev": 0.058, "insulator_gap_ev": 0.046, "density_g_cm3": 0.011, "optical_permittivity": 0.018}, "tests_of_the_structures": {"stacks": {"calculated": 10, "passed": 10}, "cells_of_the_glass": {"calculated": 6, "passed": 6}}, "definitions": "The barrier for holes is the channel's valence edge less the insulator's, and that for electrons is the insulator's conduction edge less the channel's. By our own rule, the glass's valence edge passes over one filled level for every 20 anions, which in oxides usually puts it 0.2 to 0.7 eV under the highest, and with nitrogen can put it further. Its conduction edge passes over up to as many empty levels that are spread over fewer than ten atoms.", "run_times": ["r²SCAN and HSE06 on the channel's crystal in our DFT code (4 atoms): 11 s on 16 vCPUs (Intel Xeon).", "melt and quench of the insulator on the channel with PET-MAD, 10 runs (293 atoms): 1,349 to 1,757 s each on 16 vCPUs (AMD EPYC, Intel Xeon).", "r²SCAN relaxation of the stack in our DFT code, 10 runs (383 atoms): 433 to 1,318 s each on 16 vCPUs (Intel Xeon).", "melt, quench and vibrations of the glass with PET-MAD, on its energy's gradient, 6 runs (116 atoms): 4,211 to 4,891 s each on 4 vCPUs (AMD EPYC).", "r²SCAN relaxation of the glass in our DFT code, 6 runs (116 atoms): 177 to 601 s each on 16 vCPUs (AMD EPYC, Intel Xeon).", "levels of the glass in our DFT code, once with HSE06 and twice with dielectric-dependent PBE0, 6 runs (116 atoms): 321 to 1,067 s each on 16 vCPUs (AMD EPYC, Intel Xeon)."]}